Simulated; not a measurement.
{"formula": "YPd5Si2", "space_group": "Immm", "property": "plasma frequency and Fermi velocity", "method": {"name": "r²SCAN", "program": "The DFT code and BoltzTraP2 26.3.1", "known_error": "In our tests on 28 metals, its plasma frequencies missed the measured ones by 13% in the median and were mostly too high, most of all in the magnets Fe and FeSn, at 1.7 and 2.6 times the measured."}, "notes": ["BoltzTraP2 interpolated the bands from 1926 irreducible k-points. The sums over the Fermi surface are at 300 K, without spin–orbit coupling. The plasma frequency is Drude's, unscreened. All electrons are taken to have one mean free path λ, which isn't calculated. Correlations that make electrons heavier are left out."], "values": {"plasma_frequency_eV": 3.77, "rms_fermi_velocity_1e5_m_per_s": 4.89, "resistivity_times_mean_free_path_1e-16_ohm_m2": 18.4, "lowest_plasma_frequency_eV": 3.16, "highest_plasma_frequency_eV": 4.24, "resistivity_times_mean_free_path_along_best_axis_1e-16_ohm_m2": 14.6, "resistivity_times_mean_free_path_along_worst_axis_1e-16_ohm_m2": 25.3}, "structure": {"cell": {"a": 3.838, "b": 7.011, "c": 9.702}, "sites": [["Y", "2a", 0, 0, 0], ["Pd", "2d", 0.5, 0, 0.5], ["Pd", "8l", 0, 0.1982, 0.3503], ["Si", "4j", 0.5, 0, 0.2545]], "relaxed_in": "r²SCAN", "starting_structure": "a calculated one from the Alexandria database"}, "ground_state": {"method": "r²SCAN", "program": "dft", "energy_above_hull_meV_per_atom": 65, "magnetic_order": "none"}, "notes_on_the_results": {"notes": ["The plasma frequency is 4.24 eV along b, 3.81 along a and 3.16 along c, with a root mean square of 3.77. On their own k-mesh, these sums have 0.37 states per eV and atom at the Fermi level.", "The resistivity times λ is 14.6 × 10⁻¹⁶ Ω m² along b, 18.2 along a and 25.3 along c, with a harmonic mean of 18.4."]}, "run_times": {"this_property": ["r²SCAN single point with band energies (8 atoms, 320 k-points, bands at 98 k-points): 20 s on 4 vCPUs (AMD EPYC).", "r²SCAN single point with band energies, 7 runs (8 atoms, 320 k-points): from 9 s (bands at 320 k-points) to 20 s (bands at 963 k-points) on 16 vCPUs (AMD EPYC), summing to 96 s.", "BoltzTraP2, band interpolation and Boltzmann transport, 4 runs (8 atoms, 5 bands): from 7 s (98 irreducible k-points) to 31 s (1,926 irreducible k-points) on 4 vCPUs (AMD EPYC), summing to 54 s.", "Together these used 31 vCPU-minutes."]}}